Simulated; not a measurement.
{"formula": "CaCo2Si2", "space_group": "I4/mmm", "property": "Raman spectrum", "method": {"name": "harmonic modes at Γ, from force constants by perturbation theory in r²SCAN", "program": "The DFT code, with our own scripts for the modes and their symmetries", "known_error": "In our tests on 8 metals, half of 23 measured Raman lines were met within 2.1%, but three were 13 to 15% off."}, "notes": ["Only a few kinds of bond are examined in naming a mode's motion, so it may also stretch others.", "The lines' areas aren't calculated.", "The k-points can move a metal's low modes far: in our tests a denser mesh raised one by half in one metal, and made a large imaginary one real in another."], "caution": "Some of these results are doubtful; see the notes after them.", "structure": {"cell": {"a": 3.865, "c": 9.891}, "sites": [["Ca", "2a", 0, 0, 0], ["Co", "4d", 0, 0.5, 0.25], ["Si", "4e", 0, 0, 0.3663]], "relaxed_in": "r²SCAN", "starting_structure": "a calculated one from the Materials Project"}, "values": {"lines_allowed_by_symmetry": 4, "strongest_line_cm-1": null, "strongest_line_percent_of_area": null, "strongest_line_efficiency_1e-9_per_cm_per_sr": null, "total_efficiency_1e-9_per_cm_per_sr": null, "lines": [{"frequency_cm-1": 231, "symmetry": "Eg", "kinetic_energy_and_motion": "Co 70%, Si 30%"}, {"frequency_cm-1": 244, "symmetry": "B1g", "kinetic_energy_and_motion": "Co 100%"}, {"frequency_cm-1": 373, "symmetry": "A1g", "kinetic_energy_and_motion": "Si 100%"}, {"frequency_cm-1": 403, "symmetry": "Eg", "kinetic_energy_and_motion": "Si 70%, Co 30%; stretches Co–Si"}], "optical_modes_by_where_symmetry_allows_them": {"Raman": "A1g + B1g + 2Eg", "infrared": "2A2u + 2Eu"}}, "ground_state": {"method": "r²SCAN", "program": "dft", "energy_above_hull_meV_per_atom": 0, "magnetic_order": "none"}, "notes_on_the_results": {"notes": ["In r²SCAN the crystal has no gap, so any laser would be in resonance.", "A separate calculation of its harmonic spectrum, by frozen waves, found no imaginary mode at its own wavevectors."]}, "run_times": {"this_property": ["r²SCAN DFPT Γ-point phonons with their ground state (5 atoms, 1,200 k-points): 2.0 min on 16 vCPUs (AMD EPYC)."]}}